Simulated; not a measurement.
{"formula": "BaSnO3", "space_group": "Pm-3m", "property": "point defect", "of": {"defect": "interstitial H"}, "method": {"name": "DD-RSH-CAM supercell at one k-point, with the atoms relaxed from where r²SCAN left them after a search in PBEsol, and corrected for its size, with r²SCAN's changes of energy in a larger supercell of 130 atoms", "program": "VASP 6.6.1, with our DFT code for the band gap and the permittivities, and pydefect 0.10.1 for the correction", "known_error": "Hydrogen's levels were 0.13 eV from measured ones on average in eight semiconductors; those tests had no larger supercell and no relaxation in the hybrid."}, "notes": ["Charges from +1 to −1 were calculated, in a supercell of 60 atoms whose images lie 10.1 Å apart. There, at one mean-value k-point, away from Γ, VASP relaxed nine defect structures with PBEsol, and then, with r²SCAN, the best at each charge that the defect held. A relaxation stops, often at its first step in the second functional, once it is predicted to gain under 4 meV more in the first or 8 meV in the second, and that gain is counted. One that runs out of steps may have up to 50 meV left. The size correction (after Kumagai and Oba) uses a static permittivity of 18.3.", "Only its likeliest places were calculated, so a lower one may have been missed. Only the nearest neighbours are listed, so longer bonds may be left out.", "The remaining notes are on the crystal's structure and ground state.", "The gap of an oxide of Zn, Cd, In or tetravalent Sn in r²SCAN is often half the real one."], "caution": "Some of these results are doubtful; see the notes after them.", "structure": {"cell": {"a": 4.131}, "sites": [["Ba", "1a", 0, 0, 0], ["Sn", "1b", 0.5, 0.5, 0.5], ["O", "3c", 0, 0.5, 0.5]], "relaxed_in": "r²SCAN", "starting_structure": "a measured one from the Crystallography Open Database"}, "values": {"host_band_gap_eV": 3.7, "stable_charges": [1, 0], "transition_levels": [{"charges": "+1/0", "above_valence_band_eV": 3.7, "below_conduction_band_eV": 0.0, "kind": "shallow donor"}]}, "ground_state": {"method": "r²SCAN", "program": "our DFT code", "energy_above_hull_meV_per_atom": 0, "magnetic_order": "none"}, "notes_on_the_results": {"notes": ["VASP then relaxed the perfect cell and two of the defect's structures in DD-RSH-CAM, on the same lattice. The perfect cell's atoms hardly moved. The valence-band top is the perfect cell's highest level, moved by r²SCAN's step from its k-point to the true top, and the gap of 3.7 eV is DD-RSH-CAM's by our DFT code. These values leave out spin–orbit coupling, which hardly changes the ground state's gap. DD-RSH-CAM's share of exact exchange falls from 100% at short range to 23% at long range, which is the inverse of the crystal's electronic permittivity, and is half way between at 0.3 Å.", "With r²SCAN, VASP also relaxed the states that are stable or nearly so in a larger supercell, of 130 atoms whose images lie 13.1 Å apart, and corrected them likewise. That changed their energies by −0.03 eV at +1. DD-RSH-CAM wasn't run in that cell, and its energies at those charges are given the same changes.", "As the Fermi level rises through the gap, the defect's charge goes from +1 to 0. (+1/0) is shallow: no deeper state of its electron was found, and a hydrogen-like model with a calculated band mass of 0.2 free-electron masses binds it by under 0.01 eV. No negative state was found to be stable in the gap.", "Counting from the valence-band top, the study from r²SCAN's energies, in HSE06's gap of 2.5 eV, has (+1/0) shallow, under 0.01 eV from the conduction-band bottom by a hydrogen-like model.", "At a charge of +1, it has 1 O at 0.95 Å.", "In DD-RSH-CAM some of the charge is in a band at a charge of 0, so that state is left out.", "The defect's own relaxation in DD-RSH-CAM gained 0.06 eV at +1.", "From H₂ gas at 1000 K and 1 bar, whatever else that would form, H⁺ costs −2.47 eV with the Fermi level at the valence-band top.", "These further numbers aren't settled. A state at a charge of 0 isn't counted, since some of the charge is in a band. If it is counted, then by DD-RSH-CAM's own states, at +1 and 0, (+1/0) lies 0.80 eV inside the conduction band. The energy of so spread an electron depends on the cell. At its one k-point, the perfect crystal's lowest empty level lies 1.36 eV above the conduction-band bottom, and the electron gains up to 0.43 eV by exchange with itself.", "A shallow level's depth isn't the hybrid's own, since the model takes its mass and permittivity from the study in r²SCAN. In our tests on nine oxides of Zn, Cd or main-group metals, DD-RSH-CAM's gap was always wider than the measured one, by 0.7 eV on average. So this gap may be too wide, and levels may lie nearer one edge or both than is given."]}, "run_times": {"this_property": ["Our DFT code, r²SCAN DFPT permittivity and Born charges with their ground state (5 atoms, 256 k-points, further k-points of its own for the field's response): 13 s on 4 vCPUs (AMD EPYC).", "Our DFT code, RPA@r²SCAN dielectric matrix at one q-point with its ground state (5 atoms, 2×2×2 k-mesh, 633 empty bands, 150 eV screening cutoff): 6 s on 4 vCPUs (AMD EPYC).", "Our DFT code, DD-RSH-CAM single point (5 atoms, 128 k-points): 9 s on 16 vCPUs (AMD EPYC).", "Our DFT code, r²SCAN single point (5 atoms, 128 k-points): 4 s on 4 vCPUs (AMD EPYC).", "Our DFT code, HSE06 single point (5 atoms, 128 k-points): 8 s on 16 vCPUs (AMD EPYC).", "Our DFT code, r²SCAN single point with band energies (5 atoms, 256 k-points, bands at 4 k-points): 4 s on 4 vCPUs (AMD EPYC).", "Our DFT code, r²SCAN DFPT Γ-point phonons, permittivity and Born charges with their ground state (5 atoms, 256 k-points, further k-points of its own for the field's response): 19 s on 4 vCPUs (AMD EPYC).", "pydefect, finite-size charge corrections, 11 runs: 2 to 3 s each on 4 vCPUs, summing to 32 s.", "Its runs, timed or not, include those on the perfect crystal, and the semilocal search for the defect's structures."]}}